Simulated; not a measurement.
{"formula": "TiSi2", "space_group": "Fddd", "property": "the elastic constants, and the bulk, shear and Young's moduli", "method": {"name": "small strains, starting from the crystal as relaxed in MS2", "program": "VASP 6.6.1", "run_in": "MS2", "as_run": ["VASP strained the relaxed crystal, in MS2."], "in_general": "The cell is strained slightly along each independent direction, its atoms are relaxed, and the elastic constants are read from the stresses, in the ground state's own method and magnetic order. The moduli are Hill's means for a dense polycrystal at 0 K. They say how a perfect crystal gives at first, and nothing of when it yields or breaks. Our DFT code, VASP or ABINIT gives the forces and stresses, and our own scripts fit the constants to them. Outside our DFT code they also relax the atoms, and they correct VASP's stress for its cutoff."}, "notes": ["VASP strained the relaxed crystal, in MS2."], "structure": {"origin_choice": 2, "cell": {"a": 4.78, "b": 8.218, "c": 8.508}, "sites": [["Ti", "8a", 0.125, 0.125, 0.125], ["Si", "16f", 0.125, 0.4618, 0.125]], "relaxed_in": "MS2", "starting_structure": "a measured one from the Crystallography Open Database"}, "values": {"bulk_modulus_in_GPa": 151, "shear_modulus_in_GPa": 120, "Young's_modulus_in_GPa": 285}, "notes_on_the_results": {"notes": ["Elastic constants in GPa (atoms relaxed under strains of about 2%, x along a and y in the plane of a and b): C₁₁ = 330, C₁₂ = 26.8, C₁₃ = 86.6, C₂₂ = 335, C₂₃ = 26.4, C₃₃ = 431, C₄₄ = 75.7, C₅₅ = 110, C₆₆ = 122.", "A polycrystal, by Hill's mean: bulk modulus 151 GPa, shear modulus 120 GPa, Young's modulus 285 GPa, Poisson's ratio 0.18."]}, "run_times": {"this_calculation": ["The learned potential PET-OMat, finite-difference Hessian to precondition DFT's relaxation, 6 runs (6 atoms): 11 s each on 4 vCPUs (AMD EPYC), summing to 66 s.", "VASP, MS2 relaxation in a fixed cell for the elastic constants, 6 runs (6 atoms, 14×14×14 k-mesh): from 7.2 min (3 steps) to 14 min (4 steps) on 32 vCPUs (AMD EPYC), summing to 55 min.", "Together these used 29 vCPU-hours."]}}